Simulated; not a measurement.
{"formula": "NaTlTiO3", "space_group": "C2/c", "property": "relaxed structure and formation energy", "method": {"name": "r²SCAN", "program": "our DFT code", "known_error": "On oxides and halides in our tests, it missed measured formation enthalpies by 0.07 eV per atom and volumes by 1% on average. Its competing phases and elements may have used any of our builds. Put on one zero, their energies agreed within 0.13 meV per atom in nine of ten, but about one magnetic run in fifty ended in another state."}, "notes": ["A learned potential took the relaxation's first steps, and DFT finished it. No distortion of lower symmetry was looked for, except any that an order of spins or orbitals brings, so the crystal may be unstable against one.", "The values with spin–orbit coupling rest on a further run, with no atom moved. All the others leave it out. In our tests on six compounds, our DFT code and VASP differed by 0.01 eV per atom on average in the coupling's effect on the formation energy.", "The hull is built from a list of measured and predicted phases of these elements, in the same method. Most of those were relaxed by a learned potential and then loosely by DFT, which in a few left the potential's cell as it was.", "In our tests the cohesive energies of 22 transition metals missed by 0.4 eV per atom on average, and a compound carries its elements' errors in proportion.", "Without spin–orbit coupling, which lowers free atoms of Tl, Pb, Bi and Po, the cohesive energy is too high.", "A label such as O1 counts that element's sites, in the structure's order.", "The formation energy is relative to bcc Na, hcp Tl, ω-Ti (lower in r²SCAN than its usual form) and O₂ molecules.", "Our list of phases has no other structure of this formula, so none was compared.", "In a wide-gap oxide of Ti, V, Nb, Ta, Mo or W, the gap in r²SCAN is typically 0 to 15% below the measured edge of absorption, by our tests.", "With spin–orbit coupling a gap in r²SCAN is usually too narrow, so it needn't be nearer the real one than the gap without."], "values": {"formation_energy_eV_per_atom": -2.351, "energy_above_hull_meV_per_atom": 19, "cohesive_energy_eV_per_atom": 5.08, "band_gap_eV": 3.27, "gap_is_direct": false, "least_direct_gap_eV": 3.44, "density_g_per_cm3": 6.06, "volume_Å3_per_atom": 14.75, "magnetic_order": "none", "formation_energy_with_spin_orbit_eV_per_atom": -2.323, "band_gap_with_spin_orbit_eV": 3.1, "least_direct_gap_with_spin_orbit_eV": 3.14, "dimensions_of_bonding": 3, "is_polar": false, "nearest_neighbours_Å": {"Ti–O": 1.78, "Na–O": 2.32, "Tl–O": 2.8}, "neighbours": {"Na": "5 O (2 at 2.32 and 3 at 2.33 Å), 2 Na at 3.22 Å, 2 Ti at 3.25 Å and 2 Tl at 3.28 Å [distorted NaO₅ square pyramid]", "Tl": "8 O (4 at 2.80 to 2.94 and 4 at 3.30 to 3.31 Å) and 2 Na at 3.28 Å [4 more O at 3.52 to 3.54 Å]", "Ti": "5 O (1 at 1.78, 2 at 1.93 and 2 at 1.97 Å) [TiO₅ square pyramid]", "O1": "1 Ti at 1.78 Å, 1 Na at 2.33 Å and 4 Tl (2 at 2.80 and 2 at 2.94 Å)", "O2": "2 Ti at 1.93 and 1.97 Å (100° apart), 2 Na at 2.32 and 2.33 Å and 2 Tl at 3.30 and 3.31 Å"}, "shortest_distances_of_other_pairs_Å": {"Ti–Ti": 2.98, "Tl–Ti": 3.45, "Tl–Tl": 3.92}, "lowest_mixture_of_other_formulas": [{"formula": "Na2TiO3", "space_group": "C2/c", "share_of_atoms": 0.5, "formation_energy_eV_per_atom": -2.663, "structure_is_from": "Alexandria"}, {"formula": "Tl2TiO3", "space_group": "Pnma", "share_of_atoms": 0.5, "formation_energy_eV_per_atom": -2.076, "structure_is_from": "the Materials Project"}], "energy_above_that_mixture_meV_per_atom": 19}, "structure": {"cell": {"a": 5.847, "b": 11.033, "c": 5.493, "beta": 92.78}, "sites": [["Na", "4e", 0, 0.0759, 0.25], ["Tl", "4e", 0, 0.7609, 0.25], ["Ti", "4e", 0, 0.4481, 0.25], ["O", "4e", 0, 0.287, 0.25], ["O", "8f", 0.2139, 0.4906, 0.9979]], "relaxed_in": "r²SCAN", "before_relaxation": {"source": "a calculated one, made by putting other elements into a structure from the Materials Project or the Crystallography Open Database and relaxing it with the learned potential PET-OMat", "space_group": "C2/c", "cell": {"a": 5.944, "b": 11.218, "c": 5.54, "beta": 92.8}, "sites": [["Na", "4e", 0, 0.076, 0.25], ["Tl", "4e", 0, 0.7586, 0.25], ["Ti", "4e", 0, 0.4478, 0.25], ["O", "4e", 0, 0.2876, 0.25], ["O", "8f", 0.2124, 0.4913, 0.9985]]}}, "notes_on_the_results": {"notes": ["Through its 5 O, Na shares edges with 2 Na, 5 Tl and 2 Ti, and corners with 2 Tl and 5 Ti. Through its 8 O, Tl shares faces with 2 Tl, edges with 5 Na, 2 Tl and 5 Ti, and corners with 2 Na, 4 Tl and 2 Ti. Through its 5 O, Ti shares edges with 2 Na, 5 Tl and 2 Ti, and corners with 5 Na and 2 Tl.", "No moments survive from a start with parallel spins.", "The band gap is indirect, from a point near k = (0.52, 0.13, −0.49) to the zone-boundary point k = (0, 1, 0). The least direct gap lies at a point near k = (0.51, 0.48, −0.45). Here k is in the reciprocal axes of the conventional cell."]}, "run_times": {"relaxation_and_ground_state": ["The learned potential PET-MAD, first guess at the structure, which DFT may not use (12 atoms): 14 s on 4 vCPUs (Intel Xeon).", "Our DFT code, r²SCAN single point, 3 runs (12 atoms): from 5 s (32 k-points) to 19 s (240 k-points) on 4 vCPUs (Intel Xeon 6975P-C), summing to 32 s.", "Our DFT code, r²SCAN relaxation (12 atoms, 48 k-points, 7 steps): 18 s on 4 vCPUs (Intel Xeon 6975P-C).", "Our DFT code, r²SCAN single point with band energies, 3 runs (12 atoms, 48 k-points): from 7 s (bands at 43 k-points) to 21 s (bands at 120 k-points) on 4 vCPUs, summing to 36 s.", "Our DFT code, r²SCAN+SOC single point with band energies, 2 runs (12 atoms, 32 k-points): 25 s (bands at 13 k-points) and 56 s (with a search for the band edges over many further k-points) on 4 vCPUs (Intel Xeon).", "Together these used 12 vCPU-minutes."]}}